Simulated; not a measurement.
{"formula": "ScCu4Zn4", "space_group": "I4/mmm", "property": "electric field gradients and quadrupole couplings", "method": {"name": "r²SCAN", "program": "dft", "known_error": "In our tests on 74 crystals, 83 quadrupole couplings of various elements lay typically 10% from the measured ones, and within 25% four times in five, though small ones can be far off."}, "notes": ["The gradients are for atoms at rest. Vzz is the tensor's principal value of largest size. A coupling is the size of eQVzz/h, for the isotope's tabulated quadrupole moment Q (Stone, IAEA, INDC(NDS)-0833, 2021)."], "caution": "Some of these results are doubtful; see the notes after them.", "values": {"sites": {"Sc": {"Vzz_1e21_V_per_m2": -2.4, "asymmetry": 0.0, "isotope": "45Sc", "quadrupole_coupling_size_MHz": 12.8, "highest_NQR_line_MHz": 2.73}, "Cu": {"Vzz_1e21_V_per_m2": -1.56, "asymmetry": 0.27, "Vzz_axis": "at right angles to c", "isotope": "63Cu", "quadrupole_coupling_size_MHz": 8.27, "highest_NQR_line_MHz": 4.19}, "Zn": {"Vzz_1e21_V_per_m2": 1.78, "asymmetry": 0.02, "isotope": "67Zn", "quadrupole_coupling_size_MHz": 5.26, "highest_NQR_line_MHz": 1.58}}}, "structure": {"cell": {"a": 8.469, "c": 3.432}, "sites": [["Sc", "2a", 0, 0, 0], ["Cu", "8h", 0.3257, 0.3257, 0], ["Zn", "8i", 0.33, 0, 0]], "relaxed_in": "r²SCAN", "starting_structure": "a calculated one from the Alexandria database"}, "ground_state": {"method": "r²SCAN", "program": "dft", "energy_above_hull_meV_per_atom": 110, "magnetic_order": "none"}, "notes_on_the_results": {"notes": ["By Löwdin's projections, Cu's d orbitals hold 9.77 electrons, and dxy + dx²−y² − (dxz + dyz)/2 − dz² is +0.01, with z along the axis of Vzz. These counts move charge from anions to cations, so they compare only between sites with like neighbours, and to about 0.03 electron. A positive imbalance makes Vzz more positive, but uneven p orbitals, which aren't counted, often outweigh it.", "At Sc and Zn, a coarser mesh of k-points may change the gradient by up to a quarter, or by 0.04 × 10²¹ V/m² where it is small."]}, "run_times": {"this_property": ["r²SCAN single point with electric field gradients (9 atoms, 3,993 k-points): 28 s on 16 vCPUs (Intel Xeon).", "r²SCAN single point with electric field gradients (9 atoms, 1,536 k-points): 62 s on 4 vCPUs (Intel Xeon).", "r²SCAN single point (9 atoms, 1,029 k-points): 68 s on 4 vCPUs (Intel Xeon).", "Together these used 16 vCPU-minutes."]}}